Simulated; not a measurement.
{"formula": "Nb2NiOsSn2", "space_group": "I-42d", "property": "effective masses", "method": {"name": "r²SCAN without spin–orbit coupling or phonons, as the bare bands' conductivity masses, averaged over each edge's carriers at 300 K", "program": "The DFT code and BoltzTraP2 26.3.1", "known_error": "We have no test on the edges of a gap that may lie between d levels, whose masses depend strongly on the functional."}, "notes": ["A carrier's mass is the harmonic mean over directions.", "The distance to the next band is the least at one k-point, among the states within 0.1 eV of the edge.", "Spin–orbit coupling on its heavy atoms can change the masses markedly.", "Coordinates of k are in the reciprocal axes of the conventional cell.", "The remaining notes are on the crystal's structure and ground state.", "In an intermetallic compound, boride, carbide or silicide of a transition metal, the gap in r²SCAN can be too wide as well as too narrow."], "structure": {"cell": {"a": 6.11, "c": 12.181}, "sites": [["Nb", "8d", 0.2537, 0.25, 0.125], ["Ni", "4a", 0, 0, 0], ["Os", "4b", 0, 0, 0.5], ["Sn", "8d", 0.7656, 0.25, 0.125]], "relaxed_in": "r²SCAN", "starting_structure": "a calculated one from the Open Quantum Materials Database"}, "values": {"electron_mass_mₑ": 0.8, "electron_masses_by_direction_mₑ": {"in the ab plane": 0.65, "along c": 1.5}, "electron_density_of_states_mass_mₑ": 1.3, "effective_density_of_conduction_states_at_300_K_per_cm3": 3.8e+19, "conduction_bottom_at": "near k = (0, 0, 0.78)", "distance_to_the_next_conduction_band_eV": 0.0, "hole_mass_mₑ": 0.47, "hole_masses_by_direction_mₑ": {"in the ab plane": 0.44, "along c": 0.57}, "hole_density_of_states_mass_mₑ": 0.44, "effective_density_of_valence_states_at_300_K_per_cm3": 7.3e+18, "valence_top_at": "Γ", "distance_to_the_next_valence_band_eV": 0.45}, "ground_state": {"method": "r²SCAN", "program": "dft", "energy_above_hull_meV_per_atom": 0, "magnetic_order": "none"}, "run_times": {"this_property": ["r²SCAN single point with band energies, 3 runs (12 atoms, 5×5×5 k-mesh): from 14 s (bands at 1 k-point) to 56 s (bands at 30 k-points) on 4 vCPUs (Intel Xeon), summing to 97 s.", "r²SCAN single point with band energies, 4 runs (12 atoms, 5×5×5 k-mesh): from 31 s (bands at 155 k-points) to 70 s (bands at 320 k-points) on 16 vCPUs (Intel Xeon), summing to 3.5 min.", "BoltzTraP2, band interpolation and Boltzmann transport (12 atoms, 8 bands, 328 irreducible k-points): 15 s on 4 vCPUs (AMD EPYC).", "Together these used 63 vCPU-minutes."]}}